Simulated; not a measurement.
{"formula": "GeAs4Se7", "space_group": "P-3m1", "property": "Seebeck coefficient against doping and temperature", "of": {"carriers": "electrons"}, "method": {"name": "Boltzmann equation at a constant relaxation time, on HSE06's bands with spin–orbit coupling, as our own script fitted them to its levels and r²SCAN's", "program": "The DFT code and BoltzTraP2 26.3.1", "known_error": "In our tests on 16 doped crystals with gaps under 1 eV in r²SCAN, it missed 66 measured coefficients by 20 μV/K in the median, and nine in ten by under 70. Our checks add no k-points between the lines that a note describes, so a value can occasionally be off by several times what they show, above all where many bands cross near an edge, as in a supercell."}, "notes": ["Each mass is that of one parabolic band with as many electrons and the same conductivity or Seebeck coefficient. Those are of the electrons alone, and count the undoped crystal's own among them.", "While one sign of carrier conducts, the coefficient depends on how the relaxation time changes with energy, and not on its length. The second set of values has scattering in proportion to the density of states, which in doped crystals missed measurements by more, nearly always falling short, and sometimes had the wrong sign.", "Doping only moves the Fermi level in the static crystal's bands, which is crude at 10²¹ per cm³. Phonon drag and polarons are left out, and whether the crystal can be so doped or so heated isn't calculated."], "caution": "Some of these results are doubtful; see the notes after them.", "values": {"net_doping_per_cm3": [1e+18, 1e+19, 1e+20, 1e+21], "seebeck_coefficient_microvolt_per_K": {"300 K": [-324, -135, -56, -68], "600 K": [-412, -229, -111, -102], "900 K": [-227, -308, -185, -124]}, "seebeck_coefficient_with_scattering_by_density_of_states_microvolt_per_K": {"300 K": [-284, -104, 16, -38], "600 K": [-356, -162, -2, -37], "900 K": [-325, -215, -45, -27]}, "seebeck_coefficient_by_axis_microvolt_per_K": {"a": {"300 K": [-325, -136, -54, -63], "600 K": [-412, -227, -108, -95], "900 K": [-260, -306, -178, -116]}, "c": {"300 K": [-247, -77, -90, -115], "600 K": [-390, -311, -201, -156], "900 K": [217, -375, -332, null]}}, "conductivity_over_relaxation_time_1e18_per_ohm_m_s": {"300 K": [0.13, 1.2, 5.8, 41], "600 K": [0.094, 0.86, 5.4, 41], "900 K": [0.2, 0.68, 5.0, 39]}, "conductivity_over_relaxation_time_by_axis_1e18_per_ohm_m_s": {"a": {"300 K": [0.19, 1.7, 8.4, 55], "600 K": [0.14, 1.3, 7.8, 54], "900 K": [0.28, 0.98, 7.1, 51]}, "c": {"300 K": [0.0083, 0.042, 0.65, 12], "600 K": [0.0054, 0.046, 0.56, 14], "900 K": [0.042, 0.07, 0.72, null]}}, "undoped_seebeck_coefficient_microvolt_per_K": {"600 K": -223, "900 K": -142}, "undoped_seebeck_coefficient_with_scattering_by_density_of_states_microvolt_per_K": {"600 K": -527, "900 K": -338}, "undoped_seebeck_coefficient_by_axis_microvolt_per_K": {"a": {"600 K": -293, "900 K": -189}, "c": {"600 K": 600, "900 K": 334}}, "undoped_conductivity_over_relaxation_time_1e18_per_ohm_m_s": {"600 K": 0.014, "900 K": 0.17}, "undoped_conductivity_over_relaxation_time_by_axis_1e18_per_ohm_m_s": {"a": {"600 K": 0.019, "900 K": 0.24}, "c": {"600 K": 0.0032, "900 K": 0.047}}, "undoped_carriers_of_each_sign_per_cm3": {"600 K": 1.1e+17, "900 K": 1.9e+18}, "fermi_level_above_the_conduction_band_bottom_eV": {"300 K": [-0.03, 0.04, 0.2, 0.49], "600 K": [-0.13, 0.0, 0.18, 0.47], "900 K": [-0.2, -0.08, 0.13, 0.45]}, "conductivity_mass_in_electron_masses": {"300 K": [0.22, 0.24, 0.48, 0.69], "600 K": [0.3, 0.33, 0.52, 0.69], "900 K": [0.42, 0.44, 0.57, 0.72]}, "seebeck_mass_in_electron_masses": {"300 K": [0.26, 0.24, 0.41, 2.3], "600 K": [0.28, 0.29, 0.44, 1.8], "900 K": [0.4, 0.41, 0.61, 1.6]}, "highest_power_factor_over_relaxation_time_1e10_W_per_m_K2_s": {"300 K": 19, "600 K": 42, "900 K": 60}, "doping_at_that_power_factor_per_cm3": {"300 K": 1e+21, "600 K": 1e+21, "900 K": 1e+21}, "seebeck_coefficient_at_that_power_factor_microvolt_per_K": {"300 K": -68, "600 K": -102, "900 K": -124}, "with_a_coefficient_of_at_least_100_microvolt_per_K": {"highest_power_factor_over_relaxation_time_1e10_W_per_m_K2_s": {"300 K": 2.2}, "doping_at_that_power_factor_per_cm3": {"300 K": 7e+18}, "seebeck_coefficient_at_that_power_factor_microvolt_per_K": {"300 K": -168}}, "gap_of_these_bands_eV": 0.66}, "structure": {"cell": {"a": 3.799, "c": 21.958}, "sites": [["Ge", "1a", 0, 0, 0], ["As", "2d", "1/3", "2/3", 0.1562], ["As", "2d", "1/3", "2/3", 0.4207], ["Se", "1b", 0, 0, 0.5], ["Se", "2c", 0, 0, 0.2211], ["Se", "2d", "1/3", "2/3", 0.6451], ["Se", "2d", "1/3", "2/3", 0.9245]], "relaxed_in": "r²SCAN+rVV10", "starting_structure": "a calculated one from the Alexandria database"}, "ground_state": {"method": "r²SCAN+rVV10", "program": "dft", "energy_above_hull_meV_per_atom": 59, "magnetic_order": "none"}, "notes_on_the_results": {"notes": ["The bands are r²SCAN's, corrected by a fit to HSE06's own levels at 35 k-points. Near the edges the fit misses a point that is left out of it by about 5 meV, on average.", "The bands have a gap of 0.66 eV, against a gap of 0.47 eV in r²SCAN with spin–orbit coupling.", "The sums count the calculated bands' states within 1.2 eV of the band edges, with BoltzTraP2's limit on the Fermi function's argument (fd._FD_XMAX) set to 60. For the second set, our script finds the mean squared velocity at each energy in bins of 0.005 meV, on up to eight randomly shifted k-meshes.", "BoltzTraP2 interpolated the bands from 753 k-points that symmetry leaves distinct, and misses further points near the edges by about 2 meV. The crystal's lattice planes lie up to 22.0 Å apart, so each k-point near a band edge was put on a line of 16 across the zone, at right angles to those planes. As a check, the sums were repeated with lines of half as many, and with a Fourier series that is smoother from one line to the next, each time with other random shifts. That changes the given tables of Seebeck coefficients and conductivities by 5% or less, with a coefficient's size taken as at least 86 μV/K and at most 500. Any that it changes by over 5%, or doesn't give, is null, as is an axis's coefficient wherever its conductivity is. So is any mass or power factor that rests on one, or itself changes by over 10%, or whose best doping isn't settled.", "The undoped crystal's own electrons and holes change the coefficient by 10 μV/K or more up to 10¹⁹ per cm³ at 900 K, and the second set's often at heavier doping and lower temperature too. Those values hang on the gap, and on giving electrons and holes the same relaxation time.", "The undoped values hang on the gap, and the coefficient above all on the assumption that electrons and holes have the same relaxation time. At 300 K so few carriers cross the gap that they aren't given.", "The values without an axis are for grains of all orientations side by side. It can conduct under 5% as well along c as it does at best, so the coefficient there is of little use, and a few carriers of the other sign can set it.", "The highest power factor is sought among the dopings of 10¹⁷ to 10²¹ per cm³ that give the coefficient the carriers' own sign, and leave the Fermi level within 0.5 eV of the gap. At 300, 600 and 900 K it is still rising at one of those limits. At 300 K its coefficient is under 100 μV/K in size, so the carriers' own conduction of heat would leave a poor thermoelectric.", "The remaining notes are on the crystal's structure and ground state.", "At its size, the gap in r²SCAN+rVV10 is typically 20 to 40% too narrow, by our tests, and can be under half the real one."]}, "run_times": {"this_property": ["r²SCAN single point, 2 runs (12 atoms): 8 s (36 k-points) and 18 s (200 k-points) on 4 vCPUs (Intel Xeon).", "r²SCAN single point with band energies, 2 runs (12 atoms, 144 k-points): 16 s (bands at 60 k-points) and 30 s (bands at 15 k-points) on 4 vCPUs.", "r²SCAN+SOC single point with band energies, 15 runs (12 atoms, 144 k-points): from 10 s (bands at 7 k-points) to 95 s (bands at 72 k-points) on 16 vCPUs, summing to 11 min.", "Gaussian-process model of a hybrid's correction to the bands, 3 runs: 1 to 2 s each on 4 vCPUs (Intel Xeon), summing to 4 s.", "HSE06+SOC single point with band energies, 5 runs (12 atoms, 25 k-points, bands at 6 k-points, light settings): 57 to 69 s each on 32 vCPUs (AMD EPYC), summing to 5.2 min.", "BoltzTraP2, band interpolation and Boltzmann transport, 3 runs (12 atoms, 12 bands): from 13 s (381 irreducible k-points) to 73 s (753 irreducible k-points) on 4 vCPUs (AMD EPYC), summing to 2.2 min.", "Together these used 5.9 vCPU-hours."]}}